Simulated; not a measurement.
{"formula": "HfI2Cl2", "space_group": "P2/c", "property": "refractive index and optical absorption", "method": {"name": "r²SCAN+rVV10 by independent particles, moved to HSE06's gap, without excitons, local fields, phonons or spin–orbit coupling", "program": "dft", "known_error": "In our tests on 54 crystals with direct gaps over 1.2 eV, it missed the refractive index measured below the gap by 3% on average, while Abbe numbers were about a quarter too high, and absorption near the edge was often only half the measured."}, "notes": ["Local fields would lower the index and the absorption most for light polarised perpendicular to its chains. If p, d or f levels of I form a band edge, spin–orbit coupling mixes them, which can brighten a weak or forbidden transition, though not one that parity forbids, and can shrink the spread between polarisations.", "The onsets share the error of HSE06's gap. In our tests on 150 semiconductors to which it gave 1 to 4 eV, HSE06 missed the measured gap by 0.3 eV on average, and was up to about 1 eV too narrow in ionic ones.", "Coordinates of k are in the reciprocal axes of the conventional cell.", "The remaining notes are on the crystal's structure and ground state.", "The gap of a halide in r²SCAN+rVV10 is typically 25 to 35% too narrow, by our tests.", "With spin–orbit coupling a gap in r²SCAN+rVV10 is usually too narrow, so it needn't be nearer the real one than the gap without."], "caution": "Some of these results are doubtful; see the notes after them.", "values": {"refractive_index_at_long_wavelengths": 2.1, "electronic_permittivity": 4.42, "refractive_index_at_589_nm": 2.23, "refractive_index_at_589_nm_by_polarisation": {"at 34° from c": 2.02, "along b": 2.28, "at 43° from a": 2.37}, "birefringence_at_long_wavelengths": 0.255, "birefringence_at_589_nm": 0.348, "abbe_number": 11, "onset_of_direct_absorption_at_1_per_μm_eV": 3.38, "onset_above_band_gap_eV": 0.03, "onset_of_direct_absorption_at_10_per_μm_eV": 3.51, "direct_absorption_at_589_nm_per_μm": 0, "efficiency_of_an_ideal_solar_cell_0.5_μm_thick_by_direct_absorption_percent": 1.8}, "structure": {"cell": {"a": 6.397, "b": 8.809, "c": 6.176, "beta": 98.53}, "sites": [["Hf", "2e", 0, 0.1385, 0.25], ["I", "4g", 0.2685, 0.3403, 0.4663], ["Cl", "4g", 0.218, 0.0859, 0.9594]], "relaxed_in": "r²SCAN+rVV10", "starting_structure": "a calculated one, made by putting other elements into a structure from the Materials Project or the Crystallography Open Database and relaxing it with the learned potential PET-OMat"}, "ground_state": {"method": "r²SCAN+rVV10", "program": "dft", "energy_above_hull_meV_per_atom": 6, "magnetic_order": "none"}, "notes_on_the_results": {"notes": ["Every transition is moved up by 0.62 eV, which makes the least direct gap 3.38 eV, as in HSE06. The band gap in HSE06 is 3.35 eV, and without phonons nothing is absorbed between the two.", "The transition across r²SCAN+rVV10's least direct gap, at a point near k = (0, 0.11, 0), is weak: its Kane energy 2|p|²/m is 0.62 eV, as a mean over polarisations. The first transition at that point whose mean Kane energy is 1 eV or more lies 1.44 eV higher.", "Some polarisation reaches 1 per μm at 3.38 eV, and at 3.49 eV all of them do, a spread of 0.11 eV. The first polarisation lies at 43° from a and the last at 34° from c, 90° apart.", "Up to 10 eV, the mean ε₂, smoothed by 0.1 eV, has peaks of 6.6 at 4.1 eV, 3.6 at 7.3 eV and 5.4 at 8.8 eV.", "Spin–orbit coupling, which is left out, narrows the least direct gap by 0.16 eV, and may move the onsets by as much."]}, "run_times": {"this_property": ["HSE06 single point with band energies (10 atoms, 45 k-points, bands at 11 k-points): 51 s on 16 vCPUs (Intel Xeon).", "r²SCAN+rVV10 single point with independent-particle optics (10 atoms, 60 k-points, 144 bands, k·p interpolation between the k-points): 1.7 min on 4 vCPUs (Intel Xeon).", "r²SCAN+rVV10 single point with independent-particle optics (10 atoms, 60 k-points, 1 k-point for the optics, 35 empty bands): 44 s on 4 vCPUs (Intel Xeon).", "Together these used 23 vCPU-minutes."]}}